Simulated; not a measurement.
{"formula": "Ba2NiRuO6", "space_group": "R-3m", "property": "magnetocrystalline anisotropy and orbital moments", "method": {"name": "r²SCAN with spin–orbit coupling, by second variation with a local stand-in for r²SCAN's exchange–correlation kernel in the spins' response", "program": "dft", "known_error": "On 20 ferromagnetic metals in our tests, given their measured structures and orders, it had the measured easy direction for 15 and the anisotropy constant within a factor of two for 10, but another order can reverse its sign."}, "notes": ["The finest k-mesh has 1,568 points, with 150 empty bands and a smearing of 0.1 eV.", "An element's sites are numbered as they come in the structure.", "The remaining notes are on the crystal's structure and ground state.", "r²SCAN+U can choose the wrong magnetic order, or give one to a crystal that really has none."], "caution": "The crystal's structure or ground state is in some doubt; see the notes after the results.", "values": {"anisotropy_constant_MJ_per_m3": null}, "structure": {"cell": {"a": 5.735, "c": 28.278}, "sites": [["Ba", "6c", 0, 0, 0.1266], ["Ba", "6c", 0, 0, 0.2871], ["Ni", "6c", 0, 0, 0.4083], ["Ru", "3a", 0, 0, 0], ["Ru", "3b", 0, 0, 0.5], ["O", "18h", 0.1542, 0.8458, 0.4588], ["O", "18h", 0.1589, 0.8411, 0.0389]], "relaxed_in": "r²SCAN+U (U = 2.4 eV on Ni)", "starting_structure": "a calculated one from the Alexandria database"}, "ground_state": {"method": "r²SCAN+U", "program": "dft", "energy_above_hull_meV_per_atom": 31, "magnetic_order": "ferromagnetic"}, "notes_on_the_results": {"notes": ["None of the figures below is given as a value, since it is an oxide or a halide that comes out as a metal, which is often false and then spoils the anisotropy.", "Spin–orbit coupling is added to the collinear state by second variation. In r²SCAN the spin moments within atomic spheres are Ni 1.54, Ru1 1.16, Ru2 1.16, O1 0.14, O2 0.11 μB. This calculation leaves out the U, so its moments and gap differ from the ground state's. The net spin moment gives μ₀M = 0.35 T. The magnetic atoms are taken to be those of Ni, Ru1 and Ru2.", "The easy axis comes out as c. Spins at right angles to it, along a, cost 0.329 meV per magnetic atom more, so K = 0.79 MJ/m³, to within about 0.41 from the k-points and their smearing.", "Orbital moments within atomic spheres, in second variation, with the spins along c and then along a, and positive where parallel to the atom's spin: Ni 0.084 and 0.065; Ru1 −0.087 and −0.080; Ru2 −0.062 and −0.033; O1 −0.003 and 0.000; O2 −0.005 and −0.004 μB.", "The remaining notes are on the crystal's structure and ground state.", "Another structure of this formula, one from Alexandria in space group Fm-3m, lies 9 meV per atom below the crystal.", "The Ru ions lie on a symmetry axis and, by a rough count from the net moment, may have their d level partly filled. Uniform strains that split it led to no clearly lower state, but no run started from a Jahn–Teller distortion that alternates from ion to ion. So r²SCAN+U could have missed a gap that needs such a distortion, or an order of the orbitals or charges.", "The crystal comes out as a metal with its U, which suits insulators: a U favours moments, and an order of charges or orbitals that would open a gap can be missed.", "The ground state leaves out spin–orbit coupling, which is strong on Ru, and can change or remove the moments, and with them the order and any gap."]}, "run_times": {"this_property": ["r²SCAN single point with force-theorem magnetic anisotropy, 2 runs (20 atoms, 196 k-points, spin-polarised): 57 s and 2.4 min (1,568-point k-mesh for the non-self-consistent bands) on 16 vCPUs (AMD EPYC).", "pymatgen, Ewald sums of magnetic dipoles: 1 s on 4 vCPUs (AMD EPYC).", "Together these used 54 vCPU-minutes."]}}